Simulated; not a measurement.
{"formula": "Rb2Y2NpO6", "space_group": "C2/m", "property": "Bader charges", "method": {"name": "r²SCAN+U (U = 1 eV on Np), with Bader's analysis of the density", "program": "our DFT code", "known_error": "In our tests on over 100 crystals, our DFT code's and VASP's mean charges of an element differed by 0.01 e in the median, and by about 0.3 e at most, in perchlorates, where our DFT code's match a calculation with all the electrons."}, "notes": ["A Bader charge is not an oxidation state: in a salt it's usually smaller, and in an alloy it also counts how the atoms share the space.", "Our own script averages the atoms' charges, and gives any maximum of the density on a bond between two like atoms of a non-metal or metalloid to those atoms.", "The values leave out spin–orbit coupling.", "The remaining notes are on the crystal's structure and ground state.", "The ground state's moments on neptunium are the spins alone, without the orbital moments that spin–orbit coupling brings. The real moments on neptunium, and their order, may be quite different, or they may vanish.", "With spin–orbit coupling a gap in r²SCAN+U is usually too narrow, so it needn't be nearer the real one than the gap without.", "r²SCAN+U can choose the wrong magnetic order, or give one to a crystal that really has none."], "caution": "The crystal's structure or ground state is in some doubt; see the notes after the results.", "values": {"mean_charges_e": {"Rb": 0.84, "Y": 2.18, "Np": 2.42, "O": -1.41}, "mean_basin_volumes_Å3": {"Rb": 26.0, "Y": 13.0, "Np": 17.2, "O": 17.5}}, "structure": {"cell": {"a": 6.04, "b": 10.444, "c": 6.929, "beta": 107.35}, "sites": [["Rb", "4g", 0, 0.1694, 0], ["Y", "4h", 0, 0.3344, 0.5], ["Np", "2c", 0, 0, 0.5], ["O", "4i", 0.2675, 0, 0.3354], ["O", "8j", 0.2181, 0.1679, 0.6652]], "relaxed_in": "r²SCAN+U (U = 1 eV on Np)", "starting_structure": "a calculated one from the Alexandria database"}, "ground_state": {"method": "r²SCAN+U", "program": "our DFT code", "energy_above_hull_meV_per_atom": 30, "magnetic_order": "antiferromagnetic", "kind_of_order_is_decided_in_this_method": false}, "notes_on_the_results": {"notes": ["The basins leave out 4% of the cell, where the density is under 0.001 electrons per bohr³.", "The remaining notes are on the crystal's structure and ground state.", "The magnetic order is undecided, since the lowest states are too close to rank with confidence.", "The gap depends on the order: in r²SCAN+U and on the same k-points, another state, with a net moment of 3.0 μB per formula unit, has a gap that is 0.11 eV narrower."]}, "run_times": {"this_property": ["Our DFT code, r²SCAN+U single point with Bader charges (22 atoms, 90 k-points, spin-polarised): 74 s on 16 vCPUs (Intel Xeon)."]}}